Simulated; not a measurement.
{"step": "CH3CHOH* → CH3COH* + H*", "face": "Pt(111)", "about": "Part of a network of reactions for the thermal atomic layer deposition of Pt on itself. The slab was cut from the crystal at rev-vdW-DF2's lattice (a = 3.954 Å), and is 6.8 Å thick, with its lowest 50% of atoms held. In rev-vdW-DF2's tests of this slab with Cl, CO and an adatom, a finer k-mesh than the energies' moved an energy of adsorption by up to 0.02 eV (1.5%), a wider cell (where the site was the same) by 0.03 eV (1.7%), and more held layers by 0.04 eV (2.7%), where the percentages are of those energies' mean size.", "method": "Plane-wave PAW DFT in our DFT code. rev-vdW-DF2 made the structures and vibrations, from starts that learned potentials proposed, and r²SCAN+rVV10, optB88-vdW and RPBE are single points on those structures. optB88-vdW is close kin to rev-vdW-DF2, so their agreement shows little, and RPBE has no dispersion, so it binds large fragments too weakly. A star marks what is adsorbed. Each fragment is alone in its cell on a clean face, where a film that grows is crowded and rough. Energies are electronic, with no zero-point energy unless they say so. The slab is Pt76, with its lowest 38 atoms held, in a cell of 1.29 nm² by 25 Å, with a dipole correction. Its k-mesh is 2×2 shifted for structures and 3×3 shifted for energies, which are extrapolated from a Gaussian smearing of 0.2 eV. Each energy had a search for lower electronic states. rev-vdW-DF2's also tested for a magnet, and the other methods have spin only where it found one. Wavenumbers are with the slab held still, so by the reduced mass the stretch of a bond to one of its atoms is too low, by up to about half where that atom is much the lighter. Reactants and products are each at their lowest found, and apart, from runs that aren't among those timed here. Atoms count as bonded within 1.22 times the sum of their covalent radii plus 0.1 Å, and hollows of different stacking aren't told apart.", "search": "The learned potential PET-MAD began 18 scans and 40 guesses with the bonds half made, and refined the lowest, which it also tried at 24 other places. Another learned potential climbed from 32 copies of the lowest tops. DFT tried 2 of the lowest paths, and a lower one may exist. Moves between sites and conformers are taken to be faster than the step. One calculator jumped between all these structures, which is the likely cause of any warning on its trajectory's energy.", "known_errors": ["Against 15 barriers of small molecules on Ru, Rh, Ir and NiAl, derived from measurements (three are those of functionals that match molecular beams, one of them RPBE), the mean absolute error was 0.41 eV (46% of the mean size) in rev-vdW-DF2, 0.50 (55%) in r²SCAN+rVV10, 0.35 (39%) in optB88-vdW and 0.16 (18%) in RPBE. On average rev-vdW-DF2 put the 7 from the gas 0.56 eV (77%) too low, the 5 splittings on the surface 0.29 eV (31%) too low and the 3 recombinations 0.28 eV (22%) too high. In rev-vdW-DF2, 29 differences between them of over 0.2 eV (0.87 on average) were 58% off, and 86% had the right sign. So rev-vdW-DF2 missed our pass mark (0.2 eV and 25%, with differences under 50% off and 85% right in sign). RPBE met it. Trends between faces are barely tested. No measured case had a halogen, a precursor or a large ligand, or was on Mo or a silicide.", "A random 162 steps were searched again on PET-MAD alone, about three times as hard and from another seed. In rev-vdW-DF2 its top was over 0.1 eV lower (about 14% of a typical barrier) in 24, and that much higher in 11. Only 10 of the lower ones were converged saddles that lead to the products, and those were at most 0.5 eV lower.", "As a test of the program alone, VASP made r²SCAN+rVV10 single points on the same structures for 1099 steps of smaller fragments without spin. Its barriers differed from our DFT code's by a mean 0.004 eV (0.6% of their mean size), and by at most 0.03."], "outcome": "The top is a saddle that was converged on DFT's forces, with a negative curvature along its mode. DFT relaxations from its two sides gave the structures before and after it. Those could stop at 0.05 eV/Å, so either may be a shelf and no true minimum.", "top_above_the_reactants_eV": {"rev-vdW-DF2": 0.45, "r²SCAN+rVV10": 0.42, "optB88-vdW": 0.54, "RPBE": 0.55, "range": "0.13 eV, 27% of their mean size (0.12 eV without RPBE)"}, "reaction_energy_eV": {"rev-vdW-DF2": -0.41, "r²SCAN+rVV10": -0.54, "optB88-vdW": -0.29, "RPBE": -0.32, "range": "0.25 eV, 64% of their mean size (0.25 eV without RPBE)", "signs": "agree"}, "rates": {"about": "By transition-state theory, at kT/h over the highest in free energy of the top and the two sides, with no tunnelling, diffusion or count of equivalent paths. Where two fragments meet, a constant is per site, and is to be multiplied by both coverages. The adsorbate's atoms vibrate harmonically on a rigid slab, with imaginary modes and those under 50 cm⁻¹ raised to that, which understates the entropy of what is loosely bound.", "°C": [200, 300, 400], "forward": {"rev-vdW-DF2_zero_point_change_to_the_top_eV": -0.17, "rev-vdW-DF2_prefactor_over_the_top_at_300_°C_per_s": "2.4e+12", "log10_rate_constant_per_s": {"rev-vdW-DF2": [9.4, 9.9, 10.4], "r²SCAN+rVV10": [9.7, 10.2, 10.6], "optB88-vdW": [8.4, 9.2, 9.7], "RPBE": [8.3, 9.1, 9.6], "range": [1.4, 1.1, 1.0], "range_without_RPBE": [1.3, 1.0, 0.9]}}, "backward": {"rev-vdW-DF2_zero_point_change_to_the_top_eV": 0.0, "rev-vdW-DF2_prefactor_over_the_top_at_300_°C_per_s": "1.7e+12", "log10_rate_constant_per_s": {"rev-vdW-DF2": [3.0, 4.6, 5.8], "r²SCAN+rVV10": [1.9, 3.8, 5.0], "optB88-vdW": [3.4, 4.9, 6.0], "RPBE": [2.9, 4.6, 5.7], "range": [1.5, 1.1, 1.0], "range_without_RPBE": [1.5, 1.1, 1.0]}}}, "in_rev-vdW-DF2": {"apart": {"CH3CHOH*": "C to 1 Pt", "CH3COH*": "C to 1 Pt", "H*": "H to 3 Pt"}, "along_the_path": {"before": {"eV_against_the_top_on_the_structures_mesh": -0.45, "parting_C5–H6_Å": 1.1, "bonded": "C to 1 Pt"}, "top": {"eV_against_the_top_on_the_structures_mesh": 0.0, "parting_C5–H6_Å": 1.4, "bonded": "C to 1 Pt; H to 1 Pt"}, "after": {"eV_against_the_top_on_the_structures_mesh": -0.8, "parting_C5–H6_Å": 3.18, "bonded": "C to 1 Pt; H to 1 Pt"}}, "at_the_top": {"bonds_to_the_slab_Å": {"C5–Pt(s)": [2.02], "H6–Pt(s)": [1.74]}, "own_bonds_Å": {"C1–H2": 1.1, "C1–H3": 1.1, "C1–H4": 1.1, "C1–C5": 1.5, "C5–H6": 1.4, "C5–O7": 1.34, "O7–H8": 0.99}, "bader_charge_e": 0.22, "bader_charges_e": {"C1": 0.03, "H2": 0.04, "H3": 0.05, "H4": 0.04, "C5": 0.54, "H6": 0.0, "O7": -1.05, "H8": 0.56}, "work_function_eV": {"clean": 5.95, "with_it": 5.48}, "d_band_centre_of_the_bonded_atoms_when_clean_eV": -2.18, "largest_move_of_a_slab_atom_Å": 0.2, "wavenumbers_cm-1": "772i 88 97 112 193 258 284 458 555 615 833 914 970 1010 1183 1292 1336 1359 1391 1404 2917 2992 3004 3231", "structure_Å": "C1 0.00 0.00 2.98; H2 -0.01 0.98 2.48; H3 1.04 -0.25 3.24; H4 -0.60 0.05 3.91; C5 -0.54 -1.08 2.08; H6 -1.76 -0.55 1.65; O7 -0.82 -2.19 2.79; H8 -1.09 -2.91 2.17; Pt(s) 0.15 -1.31 0.20; Pt(s) -2.44 -0.21 0.08"}}, "run_times": ["a search for a fragment's poses with the learned potential PET-MAD (84 atoms): 477 s on 16 vCPUs (Intel Xeon).", "a search for a step's saddles with the learned potential PET-MAD (84 atoms): 934 s on 16 vCPUs (Intel Xeon).", "rev-vdW-DF2 search for a saddle and its ends in our DFT code, with the learned potential PET-MAD choosing the steps (84 atoms): 2,640 s on 16 vCPUs (Intel Xeon).", "rev-vdW-DF2 relaxation of a slab in our DFT code (76 atoms): 85 s on 16 vCPUs (Intel Xeon).", "rev-vdW-DF2 single point on a slab in our DFT code, with a search for lower electronic states, 3 runs (76 to 84 atoms): 26 to 482 s each on 16 vCPUs (AMD EPYC).", "r²SCAN+rVV10 single point on a slab in our DFT code, with a search for lower electronic states, 2 runs (76 to 84 atoms): 201 to 426 s each on 16 vCPUs (AMD EPYC, Intel Xeon).", "optB88-vdW single point on a slab in our DFT code, with a search for lower electronic states, 2 runs (76 to 84 atoms): 106 to 287 s each on 16 vCPUs (AMD EPYC, Intel Xeon).", "RPBE single point on a slab in our DFT code, with a search for lower electronic states, 2 runs (76 to 84 atoms): 87 to 88 s each on 16 vCPUs (Intel Xeon).", "searches for saddles and their ends with a learned potential, and not DFT (84 atoms): 17 s on one shared H100.", "rev-vdW-DF2 force constants of an adsorbate by finite differences in our DFT code, 2 runs (84 atoms): 931 to 1,196 s each on 16 vCPUs (Intel Xeon)."]}